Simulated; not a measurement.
{"material": "amorphous Al₀.₉Ga₀.₁O₀.₉₁N₀.₃₉ on GaN", "family": "amorphous insulators on GaN and silicon carbide", "design": {"channel": "GaN", "host": "Al", "guest": "Ga", "share": 0.1, "nitrogen": 0.3}, "what": "one periodic stack of amorphous Al₀.₉Ga₀.₁O₀.₉₁N₀.₃₉ and GaN(0001), with two interfaces", "formula": "Al54Ga126H18N146O60", "method": "Quenched from the melt with the learned potential PET-MAD, and partly relaxed in r²SCAN with the channel's inner planes held. The barriers use this stack's line-up, HSE06 edges for the channel, and dielectric-dependent PBE0 edges for the vibrating glass. The channel is two mirrored halves, whose backs are capped with hydrogen and face each other across a gap.", "check_against_measurements": {"summary": "Barriers for holes were compared with 18 photoemission values from three groups, mostly of simple oxides on GaN. A change of insulator within one group's values was 0.63 eV off, against 1.03 eV for predicting no change, but among the metal oxides alone it was hardly better than predicting no change. Barriers for electrons failed the same check (1.6 eV off, no better than no change), and oxynitrides, the interface's own dipole and the other properties are unchecked.", "properties": {"barrier for holes": {"bar": "missed, with an error in a change of 0.63 eV, where 0.5 was allowed and predicting no change gives 1.03", "least_change_taken_as_resolved": "0.65 eV"}}, "failed": {"barrier for electrons": "an error in a change of 1.63 eV, against a bar of 0.50 and 1.60 for predicting no change"}}, "known_limit": "Against 12 measured cases on GaN and SiC, ten of this method's conduction edges were within about 0.8 eV, as often high as low. MgO's was about 3 eV too low, and that of an oxide of Al and Ti 1.5 eV too high. So a change in the barrier for electrons between insulators was no better than predicting none.", "caveats": ["By our own rule, a cell is partly crystallised if its cations' strongest Bragg peak is over half a perfect crystal's. Glassy ones have 0.15 to 0.4 of it, and some lie between.", "The hybrid's gaps of these glasses can miss those of real films by about 2 eV either way. Silica's is 9.9 eV against a measured 8.9 (Afanas'ev and Stesmans, 2000), and MgO's barriers on GaN are 2.3 eV for holes and 0.1 for electrons, against a measured 1.2 and 2.8 (Supardan and colleagues, 2019)."], "against_photoemission": "This very pair wasn't compared. In the check's Al₂O₃ on GaN, the insulator's conduction edge over the channel's valence edge is 0.13 eV above the median of 3 series of measurements (whose values span 0.8 eV), and the barrier for holes is within 0.1 eV of the median of 2 series of measurements (whose values span 0.8 eV). Nitrogen moves the valence edge, and this design may miss by another amount.", "quench_ps": 13.8, "partly_crystallised": false, "strongest_bragg_peak_of_the_cations": 0.19, "barriers_ev": {"electrons": 1.493, "holes": 0.476}, "r2scan_gap_at_one_k_point_ev": 0.068, "largest_force_left_ev_angstrom": 0.049, "structure_from_learned_potential": {"lattice_angstrom": [[9.567, 5.524, 0.0], [-9.567, 5.524, 0.0], [0.0, 0.0, 46.763]], "sites_fractional": [["Ga", 0.0055, 0.4987, 0.5961], ["Ga", 0.1771, 0.8401, 0.5994], ["Ga", 0.0018, 0.9962, 0.5982], ["Ga", 0.1683, 0.3291, 0.598], ["Ga", 0.3377, 0.6704, 0.6026], ["Ga", 0.3367, 0.1728, 0.6006], ["Ga", 0.5045, 0.5138, 0.6024], ["Ga", 0.6758, 0.8423, 0.5996], ["Ga", 0.5062, 0.0067, 0.6007], ["Ga", 0.6621, 0.3334, 0.5975], ["Ga", 0.8504, 0.668, 0.5986], ["Ga", 0.8381, 0.1712, 0.5975], ["N", 0.174, 0.6709, 0.5866], ["N", 0.3414, 0.0076, 0.5863], ["N", 0.1693, 0.1652, 0.5855], ["N", 0.3347, 0.5036, 0.5881], ["N", 0.504, 0.8358, 0.5877], ["N", 0.4992, 0.3437, 0.5867], ["N", 0.6793, 0.6729, 0.5888], ["N", 0.8385, 0.0048, 0.5855], ["N", 0.6697, 0.1701, 0.5858], ["N", 0.8345, 0.4948, 0.5851], ["N", 0.0089, 0.8318, 0.5845], ["N", 0.0048, 0.3328, 0.5847], ["Ga", 0.1688, 0.6684, 0.5443], ["Ga", 0.3343, 0.0012, 0.5444], ["Ga", 0.1673, 0.1661, 0.5439], ["Ga", 0.3338, 0.5011, 0.5449], ["Ga", 0.5, 0.8336, 0.5449], ["Ga", 0.4987, 0.3346, 0.5445], ["Ga", 0.6682, 0.6671, 0.545], ["Ga", 0.8341, 0.0003, 0.5438], ["Ga", 0.6665, 0.1665, 0.5438], ["Ga", 0.833, 0.4992, 0.5434], ["Ga", 0.0013, 0.833, 0.5434], ["Ga", 0.0006, 0.3328, 0.5431], ["N", 0.0, 0.5, 0.5308], ["N", 0.1667, 0.8333, 0.5308], ["N", 0.0, 0.0, 0.5308], ["N", 0.1667, 0.3333, 0.5308], ["N", 0.3333, 0.6667, 0.5308], ["N", 0.3333, 0.1667, 0.5308], ["N", 0.5, 0.5, 0.5308], ["N", 0.6667, 0.8333, 0.5308], ["N", 0.5, 0.0, 0.5308], ["N", 0.6667, 0.3333, 0.5308], ["N", 0.8333, 0.6667, 0.5308], ["N", 0.8333, 0.1667, 0.5308], ["Ga", 0.0, 0.5, 0.4889], ["Ga", 0.1667, 0.8333, 0.4889], ["Ga", 0.0, 0.0, 0.4889], ["Ga", 0.1667, 0.3333, 0.4889], ["Ga", 0.3333, 0.6667, 0.4889], ["Ga", 0.3333, 0.1667, 0.4889], ["Ga", 0.5, 0.5, 0.4889], ["Ga", 0.6667, 0.8333, 0.4889], ["Ga", 0.5, 0.0, 0.4889], ["Ga", 0.6667, 0.3333, 0.4889], ["Ga", 0.8333, 0.6667, 0.4889], ["Ga", 0.8333, 0.1667, 0.4889], ["N", 0.1667, 0.6667, 0.4752], ["N", 0.3333, 1.0, 0.4752], ["N", 0.1667, 0.1667, 0.4752], ["N", 0.3333, 0.5, 0.4752], ["N", 0.5, 0.8333, 0.4752], ["N", 0.5, 0.3333, 0.4752], ["N", 0.6667, 0.6667, 0.4752], ["N", 0.8333, 1.0, 0.4752], ["N", 0.6667, 0.1667, 0.4752], ["N", 0.8333, 0.5, 0.4752], ["N", 0.0, 0.8333, 0.4752], ["N", 1.0, 0.3333, 0.4752], ["Ga", 0.1667, 0.6667, 0.4334], ["Ga", 0.3333, 1.0, 0.4334], ["Ga", 0.1667, 0.1667, 0.4334], ["Ga", 0.3333, 0.5, 0.4334], ["Ga", 0.5, 0.8333, 0.4334], ["Ga", 0.5, 0.3333, 0.4334], ["Ga", 0.6667, 0.6667, 0.4334], ["Ga", 0.8333, 1.0, 0.4334], ["Ga", 0.6667, 0.1667, 0.4334], ["Ga", 0.8333, 0.5, 0.4334], ["Ga", 0.0, 0.8333, 0.4334], ["Ga", 1.0, 0.3333, 0.4334], ["N", 0.0, 0.5, 0.4197], ["N", 0.1667, 0.8333, 0.4197], ["N", 0.0, 0.0, 0.4197], ["N", 0.1667, 0.3333, 0.4197], ["N", 0.3333, 0.6667, 0.4197], ["N", 0.3333, 0.1667, 0.4197], ["N", 0.5, 0.5, 0.4197], ["N", 0.6667, 0.8333, 0.4197], ["N", 0.5, 0.0, 0.4197], ["N", 0.6667, 0.3333, 0.4197], ["N", 0.8333, 0.6667, 0.4197], ["N", 0.8333, 0.1667, 0.4197], ["Ga", 0.0, 0.5, 0.3778], ["Ga", 0.1667, 0.8333, 0.3778], ["Ga", 0.0, 0.0, 0.3778], ["Ga", 0.1667, 0.3333, 0.3778], ["Ga", 0.3333, 0.6667, 0.3778], ["Ga", 0.3333, 0.1667, 0.3778], ["Ga", 0.5, 0.5, 0.3778], ["Ga", 0.6667, 0.8333, 0.3778], ["Ga", 0.5, 0.0, 0.3778], ["Ga", 0.6667, 0.3333, 0.3778], ["Ga", 0.8333, 0.6667, 0.3778], ["Ga", 0.8333, 0.1667, 0.3778], ["N", 0.1667, 0.6667, 0.3642], ["N", 0.3333, 1.0, 0.3642], ["N", 0.1667, 0.1667, 0.3642], ["N", 0.3333, 0.5, 0.3642], ["N", 0.5, 0.8333, 0.3642], ["N", 0.5, 0.3333, 0.3642], ["N", 0.6667, 0.6667, 0.3642], ["N", 0.8333, 1.0, 0.3642], ["N", 0.6667, 0.1667, 0.3642], ["N", 0.8333, 0.5, 0.3642], ["N", 0.0, 0.8333, 0.3642], ["N", 1.0, 0.3333, 0.3642], ["H", 0.3333, 1.0, 0.3423], ["H", 0.1667, 0.1667, 0.3423], ["H", 0.3333, 0.5, 0.3423], ["H", 0.5, 0.8333, 0.3423], ["H", 0.6667, 0.6667, 0.3423], ["H", 0.6667, 0.1667, 0.3423], ["H", 0.8333, 0.5, 0.3423], ["H", 0.0, 0.8333, 0.3423], ["H", 1.0, 0.3333, 0.3423], ["Ga", 0.998, 0.5057, 0.0009], ["Ga", 0.1641, 0.8367, 0.0028], ["Ga", 0.0025, 0.0157, 0.9939], ["Ga", 0.1599, 0.3386, 0.9986], ["Ga", 0.3336, 0.6715, 0.0017], ["Ga", 0.3302, 0.1632, 0.0003], ["Ga", 0.5009, 0.5012, 0.0002], ["Ga", 0.6634, 0.8335, 0.001], ["Ga", 0.4971, 0.9973, 0.0006], ["Ga", 0.6614, 0.3331, 0.9992], ["Ga", 0.8345, 0.6729, 0.0029], ["Ga", 0.8249, 0.168, 0.0018], ["N", 0.1661, 0.6694, 0.0148], ["N", 0.3328, 0.0004, 0.0146], ["N", 0.1665, 0.174, 0.0122], ["N", 0.3318, 0.5007, 0.0119], ["N", 0.4997, 0.8342, 0.0148], ["N", 0.4964, 0.3331, 0.0132], ["N", 0.6646, 0.6676, 0.0141], ["N", 0.8326, 0.0022, 0.0118], ["N", 0.66, 0.1682, 0.0141], ["N", 0.8285, 0.5, 0.0131], ["N", 0.9994, 0.8457, 0.0129], ["N", 0.995, 0.3361, 0.0134], ["Ga", 0.1668, 0.667, 0.0564], ["Ga", 0.3339, 0.0005, 0.0562], ["Ga", 0.166, 0.167, 0.0547], ["Ga", 0.3329, 0.4994, 0.0553], ["Ga", 0.5002, 0.8337, 0.0564], ["Ga", 0.4996, 0.333, 0.0555], ["Ga", 0.666, 0.6667, 0.0562], ["Ga", 0.8346, 0.0, 0.0549], ["Ga", 0.6656, 0.1669, 0.056], ["Ga", 0.8324, 0.4991, 0.0558], ["Ga", 0.0003, 0.8365, 0.0554], ["Ga", 0.9999, 0.3338, 0.0557], ["N", 0.0, 0.5, 0.0692], ["N", 0.1667, 0.8333, 0.0692], ["N", 0.0, 0.0, 0.0692], ["N", 0.1667, 0.3333, 0.0692], ["N", 0.3333, 0.6667, 0.0692], ["N", 0.3333, 0.1667, 0.0692], ["N", 0.5, 0.5, 0.0692], ["N", 0.6667, 0.8333, 0.0692], ["N", 0.5, 0.0, 0.0692], ["N", 0.6667, 0.3333, 0.0692], ["N", 0.8333, 0.6667, 0.0692], ["N", 0.8333, 0.1667, 0.0692], ["Ga", 0.0, 0.5, 0.1111], ["Ga", 0.1667, 0.8333, 0.1111], ["Ga", 0.0, 0.0, 0.1111], ["Ga", 0.1667, 0.3333, 0.1111], ["Ga", 0.3333, 0.6667, 0.1111], ["Ga", 0.3333, 0.1667, 0.1111], ["Ga", 0.5, 0.5, 0.1111], ["Ga", 0.6667, 0.8333, 0.1111], ["Ga", 0.5, 0.0, 0.1111], ["Ga", 0.6667, 0.3333, 0.1111], ["Ga", 0.8333, 0.6667, 0.1111], ["Ga", 0.8333, 0.1667, 0.1111], ["N", 0.1667, 0.6667, 0.1248], ["N", 0.3333, 1.0, 0.1248], ["N", 0.1667, 0.1667, 0.1248], ["N", 0.3333, 0.5, 0.1248], ["N", 0.5, 0.8333, 0.1248], ["N", 0.5, 0.3333, 0.1248], ["N", 0.6667, 0.6667, 0.1248], ["N", 0.8333, 1.0, 0.1248], ["N", 0.6667, 0.1667, 0.1248], ["N", 0.8333, 0.5, 0.1248], ["N", 0.0, 0.8333, 0.1248], ["N", 1.0, 0.3333, 0.1248], ["Ga", 0.1667, 0.6667, 0.1666], ["Ga", 0.3333, 1.0, 0.1666], ["Ga", 0.1667, 0.1667, 0.1666], ["Ga", 0.3333, 0.5, 0.1666], ["Ga", 0.5, 0.8333, 0.1666], ["Ga", 0.5, 0.3333, 0.1666], ["Ga", 0.6667, 0.6667, 0.1666], ["Ga", 0.8333, 1.0, 0.1666], ["Ga", 0.6667, 0.1667, 0.1666], ["Ga", 0.8333, 0.5, 0.1666], ["Ga", 0.0, 0.8333, 0.1666], ["Ga", 1.0, 0.3333, 0.1666], ["N", 0.0, 0.5, 0.1803], ["N", 0.1667, 0.8333, 0.1803], ["N", 0.0, 0.0, 0.1803], ["N", 0.1667, 0.3333, 0.1803], ["N", 0.3333, 0.6667, 0.1803], ["N", 0.3333, 0.1667, 0.1803], ["N", 0.5, 0.5, 0.1803], ["N", 0.6667, 0.8333, 0.1803], ["N", 0.5, 0.0, 0.1803], ["N", 0.6667, 0.3333, 0.1803], ["N", 0.8333, 0.6667, 0.1803], ["N", 0.8333, 0.1667, 0.1803], ["Ga", 0.0, 0.5, 0.2222], ["Ga", 0.1667, 0.8333, 0.2222], ["Ga", 0.0, 0.0, 0.2222], ["Ga", 0.1667, 0.3333, 0.2222], ["Ga", 0.3333, 0.6667, 0.2222], ["Ga", 0.3333, 0.1667, 0.2222], ["Ga", 0.5, 0.5, 0.2222], ["Ga", 0.6667, 0.8333, 0.2222], ["Ga", 0.5, 0.0, 0.2222], ["Ga", 0.6667, 0.3333, 0.2222], ["Ga", 0.8333, 0.6667, 0.2222], ["Ga", 0.8333, 0.1667, 0.2222], ["N", 0.1667, 0.6667, 0.2358], ["N", 0.3333, 1.0, 0.2358], ["N", 0.1667, 0.1667, 0.2358], ["N", 0.3333, 0.5, 0.2358], ["N", 0.5, 0.8333, 0.2358], ["N", 0.5, 0.3333, 0.2358], ["N", 0.6667, 0.6667, 0.2358], ["N", 0.8333, 1.0, 0.2358], ["N", 0.6667, 0.1667, 0.2358], ["N", 0.8333, 0.5, 0.2358], ["N", 0.0, 0.8333, 0.2358], ["N", 1.0, 0.3333, 0.2358], ["H", 0.3333, 1.0, 0.2577], ["H", 0.1667, 0.1667, 0.2577], ["H", 0.3333, 0.5, 0.2577], ["H", 0.5, 0.8333, 0.2577], ["H", 0.6667, 0.6667, 0.2577], ["H", 0.6667, 0.1667, 0.2577], ["H", 0.8333, 0.5, 0.2577], ["H", 0.0, 0.8333, 0.2577], ["H", 1.0, 0.3333, 0.2577], ["Ga", 0.2308, 0.7197, 0.7108], ["O", 0.7253, 0.2122, 0.8498], ["O", 0.3144, 0.9085, 0.9089], ["N", 0.5235, 0.1883, 0.6981], ["N", 0.6677, 0.4754, 0.8204], ["Al", 0.0902, 0.1418, 0.8632], ["Ga", 0.503, 0.7669, 0.8129], ["O", 0.1725, 0.9663, 0.8288], ["N", 0.1305, 0.744, 0.8596], ["N", 0.8374, 0.306, 0.7279], ["O", 0.378, 0.8805, 0.6945], ["Al", 0.752, 0.484, 0.6556], ["N", 0.3288, 0.6733, 0.7872], ["Al", 0.4909, 0.1094, 0.7794], ["O", 0.3451, 0.3133, 0.9193], ["O", 0.071, 0.8854, 0.7217], ["Al", 0.9982, 0.6938, 0.9481], ["N", 0.522, 0.0249, 0.6428], ["O", 0.2996, 0.6037, 0.7021], ["Al", 0.7643, 0.6667, 0.8073], ["O", 0.9194, 0.49, 0.8312], ["N", 0.3706, 0.98, 0.7497], ["N", 0.9863, 0.105, 0.7257], ["Al", 0.9502, 0.5834, 0.8645], ["Al", 0.2604, 0.4824, 0.7817], ["N", 0.9014, 0.8481, 0.8187], ["Al", 0.0073, 0.3332, 0.6523], ["O", 0.5612, 0.7369, 0.6869], ["O", 0.8053, 0.1759, 0.9616], ["O", 0.6281, 0.2994, 0.958], ["O", 0.1973, 0.3949, 0.7461], ["O", 0.6277, 0.7887, 0.9613], ["Al", 0.8022, 0.9319, 0.8328], ["Al", 0.7771, 0.2448, 0.8867], ["O", 0.5105, 0.5854, 0.6405], ["Al", 0.2345, 0.2468, 0.6622], ["Al", 0.3144, 0.2512, 0.787], ["Al", 0.1729, 0.5462, 0.9456], ["Ga", 0.3285, 0.9763, 0.9467], ["O", 0.6018, 0.6706, 0.8111], ["Ga", 0.4915, 0.3054, 0.7279], ["Al", 0.158, 0.9867, 0.6507], ["Al", 0.9946, 0.9744, 0.7051], ["O", 0.9105, 0.4276, 0.8833], ["O", 0.9967, 0.9562, 0.8759], ["N", 0.7145, 0.0597, 0.6938], ["O", 0.1141, 0.8807, 0.7738], ["O", 0.0376, 0.4935, 0.6358], ["Al", 0.7688, 0.2561, 0.7648], ["Al", 0.5225, 0.7294, 0.8751], ["N", 0.8766, 0.5875, 0.7251], ["Al", 0.6845, 0.6707, 0.9475], ["O", 0.8687, 0.6865, 0.8645], ["Al", 0.7098, 0.2403, 0.6992], ["Al", 0.2064, 0.1794, 0.9412], ["Al", 0.0007, 0.7368, 0.7485], ["N", 0.3254, 0.1622, 0.6423], ["O", 0.3174, 0.404, 0.6828], ["N", 0.3073, 0.2135, 0.7452], ["Al", 0.736, 0.3547, 0.8244], ["Ga", 0.5212, 0.5013, 0.8335], ["O", 0.1554, 0.7056, 0.7461], ["N", 0.1822, 0.576, 0.9081], ["O", 0.3972, 0.1711, 0.803], ["O", 0.7054, 0.5944, 0.673], ["Al", 0.6948, 0.0326, 0.6542], ["N", 0.4968, 0.9795, 0.9595], ["Al", 0.2018, 0.4241, 0.7081], ["Al", 0.4798, 0.9762, 0.8897], ["O", 0.1565, 0.8409, 0.9625], ["Al", 0.6447, 0.151, 0.9448], ["Al", 0.0235, 0.5108, 0.8016], ["Al", 0.4923, 0.0206, 0.7204], ["Al", 0.9066, 0.1983, 0.7122], ["Al", 0.8239, 0.7944, 0.8848], ["O", 0.5448, 0.4985, 0.9596], ["O", 0.336, 0.6749, 0.9609], ["O", 0.1355, 0.0779, 0.6807], ["Al", 0.4944, 0.8163, 0.9444], ["O", 0.8371, 0.6627, 0.7731], ["O", 0.8153, 0.8277, 0.6996], ["N", 0.2805, 0.2107, 0.8587], ["N", 0.2018, 0.6779, 0.8032], ["O", 0.1397, 0.2983, 0.6381], ["N", 0.0323, 0.3527, 0.6904], ["Al", 0.1307, 0.2053, 0.7487], ["O", 0.6718, 0.8669, 0.7461], ["O", 0.3658, 0.4218, 0.7962], ["O", 0.0744, 0.6318, 0.6872], ["O", 0.6999, 0.8789, 0.6402], ["N", 0.1921, 0.8388, 0.6424], ["O", 0.7159, 0.7085, 0.9126], ["N", 0.4575, 0.5374, 0.8679], ["Al", 0.0582, 0.6535, 0.6508], ["Al", 0.5849, 0.0476, 0.829], ["Al", 0.752, 0.4909, 0.7569], ["O", 0.6224, 0.0758, 0.7535], ["O", 0.4456, 0.0439, 0.8547], ["O", 0.8077, 0.3951, 0.6778], ["Al", 0.9374, 0.4752, 0.7066], ["O", 0.0251, 0.5543, 0.9616], ["O", 0.1248, 0.3691, 0.9575], ["Al", 0.6851, 0.8802, 0.7099], ["O", 0.3466, 0.6961, 0.6447], ["Al", 0.2855, 0.8208, 0.7747], ["N", 0.0283, 0.0896, 0.954], ["O", 0.9551, 0.1174, 0.8367], ["Al", 0.7513, 0.6321, 0.7097], ["O", 0.6487, 0.1959, 0.8015], ["O", 0.0156, 0.7103, 0.9122], ["O", 0.867, 0.4344, 0.779], ["O", 0.1398, 0.3126, 0.8804], ["O", 0.092, 0.3939, 0.8], ["O", 0.002, 0.952, 0.6352], ["Ga", 0.2268, 0.0136, 0.7432], ["O", 0.6085, 0.5011, 0.7299], ["O", 0.8433, 0.1854, 0.6385], ["N", 0.6694, 0.9499, 0.8103], ["Al", 0.7088, 0.9923, 0.772], ["Al", 0.0641, 0.9643, 0.7998], ["Al", 0.6636, 0.722, 0.6594], ["N", 0.4454, 0.805, 0.8499], ["Al", 0.328, 0.3652, 0.8813], ["O", 0.6099, 0.3026, 0.7577], ["Al", 0.0002, 0.2063, 0.8027], ["O", 0.9212, 0.2438, 0.9096], ["O", 0.4114, 0.9427, 0.8032], ["N", 0.1158, 0.1462, 0.7869], ["O", 0.713, 0.8385, 0.8647], ["N", 0.6206, 0.1364, 0.9067], ["Al", 0.4841, 0.325, 0.9454], ["Al", 0.9611, 0.2072, 0.9441], ["Al", 0.2841, 0.7949, 0.836], ["Al", 0.0287, 0.8436, 0.8507], ["Al", 0.4922, 0.1768, 0.6566], ["Al", 0.3649, 0.8614, 0.6559], ["O", 0.8923, 0.6237, 0.6368], ["O", 0.8416, 0.6825, 0.9624], ["O", 0.6255, 0.3337, 0.6378], ["O", 0.8625, 0.1646, 0.778], ["Al", 0.3987, 0.5993, 0.6707], ["N", 0.3373, 0.1504, 0.9588], ["Al", 0.3377, 0.1084, 0.8397], ["Al", 0.1742, 0.7356, 0.8979], ["Al", 0.059, 0.4068, 0.8938], ["O", 0.509, 0.827, 0.9064]]}, "structure_after_r2scan": {"lattice_angstrom": [[9.567, 5.524, 0.0], [-9.567, 5.524, 0.0], [0.0, 0.0, 46.763]], "sites_fractional": [["Ga", 0.004, 0.4967, 0.5968], ["Ga", 0.1745, 0.8372, 0.6001], ["Ga", 0.0, 0.9941, 0.5987], ["Ga", 0.1672, 0.3274, 0.5987], ["Ga", 0.3363, 0.6683, 0.603], ["Ga", 0.3345, 0.1706, 0.6011], ["Ga", 0.5026, 0.5112, 0.6029], ["Ga", 0.6739, 0.8397, 0.6002], ["Ga", 0.5044, 0.0047, 0.6012], ["Ga", 0.661, 0.3323, 0.5979], ["Ga", 0.847, 0.6657, 0.5994], ["Ga", 0.8367, 0.1692, 0.598], ["N", 0.1723, 0.6687, 0.587], ["N", 0.3392, 0.0051, 0.5868], ["N", 0.1676, 0.1633, 0.5857], ["N", 0.3332, 0.5018, 0.5884], ["N", 0.5024, 0.8342, 0.5881], ["N", 0.4975, 0.3411, 0.587], ["N", 0.6766, 0.6708, 0.589], ["N", 0.8369, 0.0027, 0.5859], ["N", 0.6683, 0.1685, 0.5862], ["N", 0.8336, 0.4938, 0.5856], ["N", 0.0064, 0.8292, 0.585], ["N", 0.0037, 0.3311, 0.5851], ["Ga", 0.1686, 0.6681, 0.5445], ["Ga", 0.3341, 0.001, 0.5447], ["Ga", 0.1672, 0.166, 0.5441], ["Ga", 0.3338, 0.501, 0.5451], ["Ga", 0.4998, 0.8333, 0.5451], ["Ga", 0.4984, 0.3344, 0.5447], ["Ga", 0.6678, 0.6669, 0.5451], ["Ga", 0.8339, 0.0, 0.544], ["Ga", 0.6662, 0.1664, 0.544], ["Ga", 0.8329, 0.4992, 0.5437], ["Ga", 0.001, 0.8326, 0.5438], ["Ga", 0.0005, 0.3327, 0.5434], ["N", 0.0, 0.5, 0.5308], ["N", 0.1667, 0.8333, 0.5308], ["N", 0.0, 0.0, 0.5308], ["N", 0.1667, 0.3333, 0.5308], ["N", 0.3333, 0.6667, 0.5308], ["N", 0.3333, 0.1667, 0.5308], ["N", 0.5, 0.5, 0.5308], ["N", 0.6667, 0.8333, 0.5308], ["N", 0.5, 0.0, 0.5308], ["N", 0.6667, 0.3333, 0.5308], ["N", 0.8333, 0.6667, 0.5308], ["N", 0.8333, 0.1667, 0.5308], ["Ga", 0.0, 0.5, 0.4889], ["Ga", 0.1667, 0.8333, 0.4889], ["Ga", 0.0, 0.0, 0.4889], ["Ga", 0.1667, 0.3333, 0.4889], ["Ga", 0.3333, 0.6667, 0.4889], ["Ga", 0.3333, 0.1667, 0.4889], ["Ga", 0.5, 0.5, 0.4889], ["Ga", 0.6667, 0.8333, 0.4889], ["Ga", 0.5, 0.0, 0.4889], ["Ga", 0.6667, 0.3333, 0.4889], ["Ga", 0.8333, 0.6667, 0.4889], ["Ga", 0.8333, 0.1667, 0.4889], ["N", 0.1667, 0.6667, 0.4752], ["N", 0.3333, 1.0, 0.4752], ["N", 0.1667, 0.1667, 0.4752], ["N", 0.3333, 0.5, 0.4752], ["N", 0.5, 0.8333, 0.4752], ["N", 0.5, 0.3333, 0.4752], ["N", 0.6667, 0.6667, 0.4752], ["N", 0.8333, 1.0, 0.4752], ["N", 0.6667, 0.1667, 0.4752], ["N", 0.8333, 0.5, 0.4752], ["N", 0.0, 0.8333, 0.4752], ["N", 1.0, 0.3333, 0.4752], ["Ga", 0.1667, 0.6667, 0.4334], ["Ga", 0.3333, 1.0, 0.4334], ["Ga", 0.1667, 0.1667, 0.4334], ["Ga", 0.3333, 0.5, 0.4334], ["Ga", 0.5, 0.8333, 0.4334], ["Ga", 0.5, 0.3333, 0.4334], ["Ga", 0.6667, 0.6667, 0.4334], ["Ga", 0.8333, 1.0, 0.4334], ["Ga", 0.6667, 0.1667, 0.4334], ["Ga", 0.8333, 0.5, 0.4334], ["Ga", 0.0, 0.8333, 0.4334], ["Ga", 1.0, 0.3333, 0.4334], ["N", 0.0, 0.5, 0.4197], ["N", 0.1667, 0.8333, 0.4197], ["N", 0.0, 0.0, 0.4197], ["N", 0.1667, 0.3333, 0.4197], ["N", 0.3333, 0.6667, 0.4197], ["N", 0.3333, 0.1667, 0.4197], ["N", 0.5, 0.5, 0.4197], ["N", 0.6667, 0.8333, 0.4197], ["N", 0.5, 0.0, 0.4197], ["N", 0.6667, 0.3333, 0.4197], ["N", 0.8333, 0.6667, 0.4197], ["N", 0.8333, 0.1667, 0.4197], ["Ga", 0.0, 0.5, 0.3778], ["Ga", 0.1667, 0.8333, 0.3778], ["Ga", 0.0, 0.0, 0.3778], ["Ga", 0.1667, 0.3333, 0.3778], ["Ga", 0.3333, 0.6667, 0.3778], ["Ga", 0.3333, 0.1667, 0.3778], ["Ga", 0.5, 0.5, 0.3778], ["Ga", 0.6667, 0.8333, 0.3778], ["Ga", 0.5, 0.0, 0.3778], ["Ga", 0.6667, 0.3333, 0.3778], ["Ga", 0.8333, 0.6667, 0.3778], ["Ga", 0.8333, 0.1667, 0.3778], ["N", 0.1667, 0.6667, 0.3642], ["N", 0.3333, 1.0, 0.3642], ["N", 0.1667, 0.1667, 0.3642], ["N", 0.3333, 0.5, 0.3642], ["N", 0.5, 0.8333, 0.3642], ["N", 0.5, 0.3333, 0.3642], ["N", 0.6667, 0.6667, 0.3642], ["N", 0.8333, 1.0, 0.3642], ["N", 0.6667, 0.1667, 0.3642], ["N", 0.8333, 0.5, 0.3642], ["N", 0.0, 0.8333, 0.3642], ["N", 1.0, 0.3333, 0.3642], ["H", 0.3333, 1.0, 0.3423], ["H", 0.1667, 0.1667, 0.3423], ["H", 0.3333, 0.5, 0.3423], ["H", 0.5, 0.8333, 0.3423], ["H", 0.6667, 0.6667, 0.3423], ["H", 0.6667, 0.1667, 0.3423], ["H", 0.8333, 0.5, 0.3423], ["H", 0.0, 0.8333, 0.3423], ["H", 1.0, 0.3333, 0.3423], ["Ga", 0.9974, 0.5025, 0.001], ["Ga", 0.1633, 0.8336, 0.0024], ["Ga", 0.0016, 0.0128, 0.9937], ["Ga", 0.1592, 0.3352, 0.9982], ["Ga", 0.3326, 0.668, 0.0018], ["Ga", 0.3287, 0.1598, 0.9999], ["Ga", 0.4996, 0.4971, 0.0001], ["Ga", 0.6626, 0.83, 0.0012], ["Ga", 0.4961, 0.9939, 0.0005], ["Ga", 0.6605, 0.3292, 0.9986], ["Ga", 0.8338, 0.6696, 0.0029], ["Ga", 0.8239, 0.1649, 0.0016], ["N", 0.1655, 0.6669, 0.0149], ["N", 0.3318, 0.9975, 0.0145], ["N", 0.1659, 0.1712, 0.0122], ["N", 0.3312, 0.4976, 0.0121], ["N", 0.4989, 0.831, 0.0149], ["N", 0.4961, 0.3297, 0.0131], ["N", 0.6636, 0.6639, 0.0142], ["N", 0.8316, 0.9992, 0.0119], ["N", 0.6591, 0.1652, 0.0141], ["N", 0.8273, 0.4966, 0.013], ["N", 0.9988, 0.8425, 0.013], ["N", 0.9942, 0.3331, 0.0135], ["Ga", 0.1667, 0.6669, 0.0563], ["Ga", 0.3336, 0.0001, 0.0561], ["Ga", 0.166, 0.1669, 0.0546], ["Ga", 0.3327, 0.4988, 0.0552], ["Ga", 0.5, 0.8335, 0.0564], ["Ga", 0.4995, 0.3325, 0.0554], ["Ga", 0.6659, 0.6662, 0.0561], ["Ga", 0.8345, 0.9997, 0.0548], ["Ga", 0.6654, 0.1667, 0.0558], ["Ga", 0.8321, 0.4986, 0.0556], ["Ga", 0.0003, 0.8363, 0.0553], ["Ga", 0.9998, 0.3334, 0.0556], ["N", 0.0, 0.5, 0.0692], ["N", 0.1667, 0.8333, 0.0692], ["N", 0.0, 0.0, 0.0692], ["N", 0.1667, 0.3333, 0.0692], ["N", 0.3333, 0.6667, 0.0692], ["N", 0.3333, 0.1667, 0.0692], ["N", 0.5, 0.5, 0.0692], ["N", 0.6667, 0.8333, 0.0692], ["N", 0.5, 0.0, 0.0692], ["N", 0.6667, 0.3333, 0.0692], ["N", 0.8333, 0.6667, 0.0692], ["N", 0.8333, 0.1667, 0.0692], ["Ga", 0.0, 0.5, 0.1111], ["Ga", 0.1667, 0.8333, 0.1111], ["Ga", 0.0, 0.0, 0.1111], ["Ga", 0.1667, 0.3333, 0.1111], ["Ga", 0.3333, 0.6667, 0.1111], ["Ga", 0.3333, 0.1667, 0.1111], ["Ga", 0.5, 0.5, 0.1111], ["Ga", 0.6667, 0.8333, 0.1111], ["Ga", 0.5, 0.0, 0.1111], ["Ga", 0.6667, 0.3333, 0.1111], ["Ga", 0.8333, 0.6667, 0.1111], ["Ga", 0.8333, 0.1667, 0.1111], ["N", 0.1667, 0.6667, 0.1248], ["N", 0.3333, 1.0, 0.1248], ["N", 0.1667, 0.1667, 0.1248], ["N", 0.3333, 0.5, 0.1248], ["N", 0.5, 0.8333, 0.1248], ["N", 0.5, 0.3333, 0.1248], ["N", 0.6667, 0.6667, 0.1248], ["N", 0.8333, 1.0, 0.1248], ["N", 0.6667, 0.1667, 0.1248], ["N", 0.8333, 0.5, 0.1248], ["N", 0.0, 0.8333, 0.1248], ["N", 1.0, 0.3333, 0.1248], ["Ga", 0.1667, 0.6667, 0.1666], ["Ga", 0.3333, 1.0, 0.1666], ["Ga", 0.1667, 0.1667, 0.1666], ["Ga", 0.3333, 0.5, 0.1666], ["Ga", 0.5, 0.8333, 0.1666], ["Ga", 0.5, 0.3333, 0.1666], ["Ga", 0.6667, 0.6667, 0.1666], ["Ga", 0.8333, 1.0, 0.1666], ["Ga", 0.6667, 0.1667, 0.1666], ["Ga", 0.8333, 0.5, 0.1666], ["Ga", 0.0, 0.8333, 0.1666], ["Ga", 1.0, 0.3333, 0.1666], ["N", 0.0, 0.5, 0.1803], ["N", 0.1667, 0.8333, 0.1803], ["N", 0.0, 0.0, 0.1803], ["N", 0.1667, 0.3333, 0.1803], ["N", 0.3333, 0.6667, 0.1803], ["N", 0.3333, 0.1667, 0.1803], ["N", 0.5, 0.5, 0.1803], ["N", 0.6667, 0.8333, 0.1803], ["N", 0.5, 0.0, 0.1803], ["N", 0.6667, 0.3333, 0.1803], ["N", 0.8333, 0.6667, 0.1803], ["N", 0.8333, 0.1667, 0.1803], ["Ga", 0.0, 0.5, 0.2222], ["Ga", 0.1667, 0.8333, 0.2222], ["Ga", 0.0, 0.0, 0.2222], ["Ga", 0.1667, 0.3333, 0.2222], ["Ga", 0.3333, 0.6667, 0.2222], ["Ga", 0.3333, 0.1667, 0.2222], ["Ga", 0.5, 0.5, 0.2222], ["Ga", 0.6667, 0.8333, 0.2222], ["Ga", 0.5, 0.0, 0.2222], ["Ga", 0.6667, 0.3333, 0.2222], ["Ga", 0.8333, 0.6667, 0.2222], ["Ga", 0.8333, 0.1667, 0.2222], ["N", 0.1667, 0.6667, 0.2358], ["N", 0.3333, 1.0, 0.2358], ["N", 0.1667, 0.1667, 0.2358], ["N", 0.3333, 0.5, 0.2358], ["N", 0.5, 0.8333, 0.2358], ["N", 0.5, 0.3333, 0.2358], ["N", 0.6667, 0.6667, 0.2358], ["N", 0.8333, 1.0, 0.2358], ["N", 0.6667, 0.1667, 0.2358], ["N", 0.8333, 0.5, 0.2358], ["N", 0.0, 0.8333, 0.2358], ["N", 1.0, 0.3333, 0.2358], ["H", 0.3333, 1.0, 0.2577], ["H", 0.1667, 0.1667, 0.2577], ["H", 0.3333, 0.5, 0.2577], ["H", 0.5, 0.8333, 0.2577], ["H", 0.6667, 0.6667, 0.2577], ["H", 0.6667, 0.1667, 0.2577], ["H", 0.8333, 0.5, 0.2577], ["H", 0.0, 0.8333, 0.2577], ["H", 1.0, 0.3333, 0.2577], ["Ga", 0.2226, 0.7149, 0.7116], ["O", 0.7221, 0.2157, 0.8492], ["O", 0.3116, 0.8998, 0.9085], ["N", 0.5172, 0.1822, 0.6989], ["N", 0.6585, 0.474, 0.8181], ["Al", 0.0827, 0.1385, 0.8636], ["Ga", 0.4931, 0.7666, 0.8141], ["O", 0.1649, 0.9607, 0.8293], ["N", 0.1235, 0.7419, 0.8602], ["N", 0.8325, 0.3005, 0.7289], ["O", 0.3704, 0.8763, 0.6954], ["Al", 0.7472, 0.4795, 0.6566], ["N", 0.3203, 0.6687, 0.7889], ["Al", 0.479, 0.0989, 0.7803], ["O", 0.3431, 0.3086, 0.9188], ["O", 0.0621, 0.8781, 0.7225], ["Al", 0.9952, 0.6893, 0.9479], ["N", 0.5193, 0.0218, 0.6436], ["O", 0.2944, 0.6011, 0.703], ["Al", 0.7559, 0.667, 0.8075], ["O", 0.913, 0.4917, 0.8328], ["N", 0.3599, 0.9723, 0.7506], ["N", 0.9785, 0.0977, 0.7268], ["Al", 0.9432, 0.5821, 0.8663], ["Al", 0.2527, 0.4785, 0.7826], ["N", 0.8937, 0.8465, 0.8196], ["Al", 0.0048, 0.3299, 0.6531], ["O", 0.5565, 0.7328, 0.6877], ["O", 0.8018, 0.169, 0.9617], ["O", 0.625, 0.2918, 0.9574], ["O", 0.1903, 0.39, 0.7471], ["O", 0.6244, 0.7819, 0.9618], ["Al", 0.793, 0.9291, 0.8332], ["Al", 0.7707, 0.2402, 0.8862], ["O", 0.5057, 0.5816, 0.6413], ["Al", 0.2322, 0.2443, 0.663], ["Al", 0.3065, 0.2462, 0.7874], ["Al", 0.1699, 0.5419, 0.9456], ["Ga", 0.3277, 0.9707, 0.9458], ["O", 0.5941, 0.672, 0.8115], ["Ga", 0.4842, 0.3013, 0.7286], ["Al", 0.1555, 0.9843, 0.6516], ["Al", 0.9889, 0.9691, 0.7057], ["O", 0.9026, 0.4239, 0.8846], ["O", 0.9897, 0.9539, 0.8767], ["N", 0.7131, 0.0559, 0.6944], ["O", 0.1063, 0.8752, 0.7746], ["O", 0.0337, 0.4899, 0.6367], ["Al", 0.7575, 0.2499, 0.7653], ["Al", 0.5135, 0.7215, 0.8753], ["N", 0.8641, 0.5776, 0.727], ["Al", 0.6814, 0.665, 0.9476], ["O", 0.8608, 0.6843, 0.8651], ["Al", 0.704, 0.2332, 0.7002], ["Al", 0.2032, 0.1699, 0.9397], ["Al", 0.9907, 0.7304, 0.7492], ["N", 0.3226, 0.1595, 0.643], ["O", 0.3142, 0.4014, 0.6839], ["N", 0.2992, 0.2072, 0.746], ["Al", 0.7342, 0.3593, 0.822], ["Ga", 0.5087, 0.4958, 0.8315], ["O", 0.1449, 0.698, 0.7468], ["N", 0.1782, 0.57, 0.908], ["O", 0.3875, 0.1648, 0.8031], ["O", 0.6971, 0.5865, 0.6745], ["Al", 0.693, 0.0294, 0.6548], ["N", 0.4943, 0.9731, 0.9596], ["Al", 0.1978, 0.4215, 0.709], ["Al", 0.4747, 0.9601, 0.888], ["O", 0.1541, 0.837, 0.9622], ["Al", 0.6419, 0.1424, 0.9439], ["Al", 0.0167, 0.5069, 0.8037], ["Al", 0.4813, 0.0155, 0.7213], ["Al", 0.9021, 0.1937, 0.7129], ["Al", 0.8159, 0.7931, 0.8848], ["O", 0.5432, 0.4922, 0.9596], ["O", 0.3327, 0.6698, 0.9612], ["O", 0.1334, 0.0749, 0.6819], ["Al", 0.4914, 0.8093, 0.9447], ["O", 0.8324, 0.6627, 0.7739], ["O", 0.8095, 0.8223, 0.7005], ["N", 0.2722, 0.2071, 0.8585], ["N", 0.1921, 0.6739, 0.8046], ["O", 0.1385, 0.2966, 0.6388], ["N", 0.0282, 0.3477, 0.6914], ["Al", 0.1231, 0.2004, 0.7494], ["O", 0.6658, 0.8624, 0.7469], ["O", 0.3582, 0.4168, 0.7973], ["O", 0.0648, 0.6264, 0.6885], ["O", 0.6967, 0.8748, 0.641], ["N", 0.1884, 0.8353, 0.6433], ["O", 0.7137, 0.7054, 0.913], ["N", 0.4505, 0.5326, 0.8669], ["Al", 0.0532, 0.6495, 0.6519], ["Al", 0.5845, 0.0545, 0.8297], ["Al", 0.7383, 0.4872, 0.7593], ["O", 0.6122, 0.0692, 0.7539], ["O", 0.4398, 0.0424, 0.8544], ["O", 0.8007, 0.39, 0.6792], ["Al", 0.9285, 0.4702, 0.7081], ["O", 0.0235, 0.5523, 0.962], ["O", 0.1193, 0.3662, 0.958], ["Al", 0.6802, 0.8762, 0.7106], ["O", 0.3427, 0.693, 0.6455], ["Al", 0.2712, 0.8125, 0.7757], ["N", 0.0283, 0.0878, 0.9543], ["O", 0.946, 0.1146, 0.8375], ["Al", 0.7416, 0.6251, 0.7111], ["O", 0.6367, 0.1907, 0.8015], ["O", 0.0097, 0.6994, 0.912], ["O", 0.8515, 0.4234, 0.7824], ["O", 0.1333, 0.3084, 0.8808], ["O", 0.0842, 0.3897, 0.8011], ["O", 0.002, 0.9543, 0.6359], ["Ga", 0.2175, 0.0072, 0.7439], ["O", 0.5973, 0.4984, 0.7318], ["O", 0.8418, 0.1823, 0.6391], ["N", 0.6601, 0.9485, 0.8112], ["Al", 0.7001, 0.9877, 0.7726], ["Al", 0.0561, 0.9595, 0.8004], ["Al", 0.6588, 0.7165, 0.6602], ["N", 0.4366, 0.8054, 0.8521], ["Al", 0.3222, 0.3617, 0.8809], ["O", 0.6034, 0.298, 0.7579], ["Al", 0.9913, 0.202, 0.8034], ["O", 0.9151, 0.2387, 0.9098], ["O", 0.3987, 0.9351, 0.804], ["N", 0.1078, 0.1422, 0.7877], ["O", 0.7045, 0.8367, 0.8652], ["N", 0.6156, 0.1218, 0.9058], ["Al", 0.4817, 0.3191, 0.9446], ["Al", 0.9585, 0.2028, 0.9439], ["Al", 0.2779, 0.8001, 0.8362], ["Al", 0.022, 0.84, 0.8515], ["Al", 0.4889, 0.173, 0.6572], ["Al", 0.3614, 0.8581, 0.6566], ["O", 0.8877, 0.6203, 0.638], ["O", 0.8393, 0.6786, 0.9625], ["O", 0.6223, 0.3299, 0.6384], ["O", 0.8526, 0.1595, 0.7789], ["Al", 0.3942, 0.5962, 0.6714], ["N", 0.3351, 0.1446, 0.9583], ["Al", 0.3301, 0.1047, 0.8399], ["Al", 0.1703, 0.7287, 0.8978], ["Al", 0.0517, 0.4016, 0.8941], ["O", 0.5035, 0.8145, 0.9072]]}, "definitions": "The barrier for holes is the channel's valence edge less the insulator's, and that for electrons is the insulator's conduction edge less the channel's. By our own rule, the glass's valence edge passes over one filled level for every 20 anions, which in oxides usually puts it 0.2 to 0.7 eV under the highest, and with nitrogen can put it further. Its conduction edge passes over up to as many empty levels that are spread over fewer than ten atoms.", "run_times": ["r²SCAN and HSE06 on the channel's crystal (4 atoms): 11 s on 16 vCPUs (Intel Xeon).", "melt, quench and vibrations of the glass with PET-MAD, 6 runs (129 atoms): 2,273 to 2,385 s each on 4 vCPUs (AMD EPYC).", "r²SCAN relaxation of the glass in the DFT code, 6 runs (129 atoms): 110 to 417 s each on 16 vCPUs (AMD EPYC, Intel Xeon).", "levels of the glass in the DFT code, once with HSE06 and twice with dielectric-dependent PBE0, 6 runs (129 atoms): 195 to 565 s each on 16 vCPUs (Intel Xeon).", "melt and quench of the insulator on the channel with PET-MAD, 10 runs (314 atoms): 904 to 1,890 s each on 16 vCPUs (AMD EPYC, Intel Xeon).", "r²SCAN relaxation of the stack in the DFT code, 10 runs (404 atoms): 297 to 702 s each on 16 vCPUs (AMD EPYC, Intel Xeon)."]}